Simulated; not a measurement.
{"formula": "Ti3NiPt2", "space_group": "Cmmm", "property": "magnetic moments under pressure", "method": {"name": "r²SCAN, from cells of slightly less and more volume with the shape and atoms relaxed, at 0 K", "program": "dft", "known_error": "In our tests of r²SCAN on three strongly magnetic metals, the net moment's fall with pressure was within 12% of the measured one in two of them, but three times too small in YFe₂, and in 29 crystals whose d ln m/d ln V was 1 or more, another meta-GGA found no magnetic order in half, and typically differed by a factor of two in the rest."}, "notes": ["The values leave out spin–orbit coupling.", "The remaining notes are on the crystal's structure and ground state.", "r²SCAN can give a metal moments that are too large, or that the real one lacks, and can choose the wrong order."], "structure": {"cell": {"a": 3.927, "b": 11.779, "c": 3.809}, "sites": [["Ti", "2a", 0, 0, 0], ["Ti", "4i", 0, 0.3378, 0], ["Ni", "2c", 0.5, 0, 0.5], ["Pt", "4j", 0, 0.1631, 0.5]], "relaxed_in": "r²SCAN", "starting_structure": "a calculated one from the Alexandria database"}, "values": {"log_moment_slope_with_log_volume": 0.89, "hydrostatic_bulk_modulus_GPa": 192}, "ground_state": {"method": "r²SCAN", "program": "dft", "energy_above_hull_meV_per_atom": 47, "magnetic_order": "antiferromagnetic"}, "notes_on_the_results": {"notes": ["With 2% less and more volume (steps of 0.02 in ln V), and the shape and atoms relaxed, in the same magnetic order, the pressure changes by +4.02 and −3.67 GPa, which is a bulk modulus of 192 GPa. Each 1% of volume changes a by 0.37%, b by 0.39% and c by 0.24%.", "The integral of the spin density's size, which is 0.36 μB per atom, changes by −1.78% when squeezed and by +1.77% when stretched, so d ln m/d ln V is 0.89."]}, "run_times": {"this_property": ["r²SCAN relaxation in a fixed cell, 6 runs (12 atoms, 540 k-points, spin-polarised): from 38 s (1 step) to 1.8 min (4 steps) on 16 vCPUs (Intel Xeon), summing to 7.0 min."]}}